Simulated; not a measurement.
{"title": "Sb in place of Ge, by its depth in Cl-covered Ge(110)", "sort": "surface segregation", "process": "epitaxy on Ge from the vapour, or its doping, pretreatment or contamination", "equation": "Sb (deep) + Ge (shallow) → Sb (shallow) + Ge (deep)", "surface": "Cl-covered Ge(110): unreconstructed. Each dangling bond bears Cl. That layer is crowded, so taking an atom from it also relieves strain.", "series": [{"series": "surface segregation, as the dopant changes (crystal: Ge; face: (110); cover: Cl)", "what_changes": "the dopant", "here": "Sb"}, {"series": "surface segregation, as the crystal changes (dopant: Sb; face: (110); cover: Cl)", "what_changes": "the crystal", "here": "Ge"}, {"series": "surface segregation, as the face changes (dopant: Sb; crystal: Ge; cover: Cl)", "what_changes": "the face", "here": "(110)"}, {"series": "surface segregation, as the cover changes (dopant: Sb; crystal: Ge; face: (110))", "what_changes": "the cover", "here": "Cl"}], "method": {"slab": "The slab has 9 atomic layers, and was built at the bulk's r²SCAN+rVV10 lattice constants. Its lowest layer is held, as is the underside's ending of H. The top's reconstruction and cover were chosen, and weren't tested against others. The dopant was relaxed from the lattice's sites. No other form, such as an interstitial, was searched for. For this record DFT relaxed all but the 24 held atoms of the slab's 132 (Ge₁₀₇SbH₁₂Cl₁₂), in a periodic cell of 12.00 by 11.31 Å at 90° (1.36 nm²) that is 32.5 Å high.", "dft": "Plane-wave PAW DFT in our DFT code, with a cutoff of 510 eV (around which the plane waves fade out), a 2×2 mesh of k-points shifted from Γ by 0.5 and 0.5 of a step, Gaussian smearing of 0.02 eV and a dipole correction. Each gas is one molecule in a box, at the same cutoff. Structures were converged on r²SCAN+rVV10's own forces, to 0.03 eV/Å unless a doubt says otherwise, by our optimiser, in which a learned potential only chooses the next point. Each energy is then a single point with a search for lower electronic states, magnetic ones included. The values in HSE06-D3(BJ), rev-vdW-DF2, RPBE and ωB97M-V are such single points on r²SCAN+rVV10's structures, and not those methods' own minima or saddles. RPBE has no dispersion term, so can put a state that dispersion binds, as it does a large adsorbed molecule, far too high. The values on a finer k-mesh are single points on the same structures.", "search": "Each slab was relaxed by DFT from the built lattice, with no search for rebuilt forms, so a lower form may exist.", "warnings": "The optimiser's points go through the program's interface for dynamics, which can warn of a trajectory's energy whenever the search jumps to an unrelated structure. A real change of electronic state at a given structure shows against its single point, and is then listed as a doubt."}, "known_errors": ["This sort of step missed our check against measurements. Against 6 measured segregation enthalpies on Si(001) and Ge(001), r²SCAN+rVV10 was off by 0.29 eV on average (53% of their mean size), and too low in 4. On the same structures the error was 0.30 eV (53%) in HSE06-D3(BJ), 0.26 eV (47%) in rev-vdW-DF2, 0.28 eV (51%) in RPBE. Of 9 differences over 0.3 eV between those cases, r²SCAN+rVV10 had the right sign in 8, and was off by 0.39 eV (72%) on average. The references are all one laboratory's, from growth that may not have reached equilibrium, and no compound was checked.", "On our structures, mostly of non-metals, VASP's single points repeated 133 of r²SCAN+rVV10's barriers to 0.008 eV on average (1% of their mean size), and 159 reaction energies to 0.012 eV (1%). A finer k-mesh moved such values by under 0.01 eV on average (under 1%), and by 0.17 eV at most.", "Segregation energies can depend more on the k-mesh than that average, where the dopant gives a carrier. A dopant can also give its carrier to the surface's own states, and its energy then needn't have levelled off by the deep reference's layer.", "Energies are electronic ones, extrapolated to no smearing, with no zero-point, thermal or entropy terms and no spin–orbit coupling. They hold for this slab and coverage, and the slab's size wasn't varied for this case."], "values": [{"quantity": "segregation energy to the top atomic layer", "definition": "The neutral slab's energy with the Sb atom there, less that with it in the sixth atomic layer, so it's negative where the shallower site is favoured. There is one Sb atom to 136 Å² of the face, so neither state is the dilute bulk's. In a covered site the Sb atom starts bonded to that site's Cl.", "eV": {"r²SCAN+rVV10": -0.58, "HSE06-D3(BJ)": -0.57, "rev-vdW-DF2": -0.42, "RPBE": -0.44, "r²SCAN+rVV10 on a finer k-mesh": -0.51}, "agreement": "The slab's 3 methods with dispersion agree on the sign, and span 0.16 eV, or 28% of r²SCAN+rVV10's value. RPBE, without dispersion, has the same sign as r²SCAN+rVV10."}, {"quantity": "segregation energy to the second atomic layer", "definition": "As for the value before, at this site.", "eV": {"r²SCAN+rVV10": -0.44, "HSE06-D3(BJ)": -0.45, "rev-vdW-DF2": -0.37, "RPBE": -0.39, "r²SCAN+rVV10 on a finer k-mesh": -0.36}, "agreement": "The slab's 3 methods with dispersion agree on the sign, and span 0.08 eV, or 18% of r²SCAN+rVV10's value. RPBE, without dispersion, has the same sign as r²SCAN+rVV10."}, {"quantity": "segregation energy to the third atomic layer", "definition": "As for the value before, at this site.", "eV": {"r²SCAN+rVV10": -0.09, "HSE06-D3(BJ)": -0.06, "rev-vdW-DF2": -0.11, "RPBE": -0.1, "r²SCAN+rVV10 on a finer k-mesh": -0.06}, "agreement": "The slab's 3 methods with dispersion agree on the sign, and span 0.05 eV. RPBE, without dispersion, has the same sign as r²SCAN+rVV10."}, {"quantity": "segregation energy to the fourth atomic layer", "definition": "As for the value before, at this site.", "eV": {"r²SCAN+rVV10": -0.07, "HSE06-D3(BJ)": -0.05, "rev-vdW-DF2": -0.08, "RPBE": -0.07, "r²SCAN+rVV10 on a finer k-mesh": -0.05}, "agreement": "The slab's 3 methods with dispersion agree on the sign, and span 0.03 eV. RPBE, without dispersion, has the same sign as r²SCAN+rVV10."}, {"quantity": "segregation energy to the top atomic layer, with that site's Cl gone to the gas as ½ Cl₂", "definition": "The energy of the slab with a bare Sb atom in its top layer and of half a Cl₂ molecule, less that of the wholly covered slab with the Sb atom in the sixth atomic layer.", "eV": {"r²SCAN+rVV10": -0.24, "HSE06-D3(BJ)": -0.4, "rev-vdW-DF2": -0.1, "RPBE": -0.47, "r²SCAN+rVV10 on a finer k-mesh": -0.17}, "agreement": "The slab's 3 methods with dispersion agree on the sign, and span 0.30 eV, or 125% of r²SCAN+rVV10's value. RPBE, without dispersion, has the same sign as r²SCAN+rVV10."}], "notes": ["HSE06-D3(BJ)'s values are less sure, since the program warned of the state “Sb in the third atomic layer”, the state “Sb in the fourth atomic layer” and the state “Sb in the sixth atomic layer” (gap may close).", "In HSE06-D3(BJ) the atoms' moments differ much from r²SCAN+rVV10's in the state “Sb in the sixth atomic layer”."], "states": {"about": "All of these are r²SCAN+rVV10's, unless a key names another method. An atom's number is its place in the cell, and a bonded neighbour is any atom within about 1.3 times the sum of the covalent radii, which at a saddle can be a mere contact. Bader's charges are left out where their basins were doubtful, and on a slab with covalent bonds between like atoms, where their signs can mislead. Löwdin's are on another scale, and are too positive by the electrons that their orbitals miss, as their mean shows. Atoms' moments are Hirshfeld's. A slab's gap and edges are those of the whole thin slab at its k-points, surface states and underside included, so they aren't the material's own. Those points omit Γ, so they can overstate even the slab's gap, and serve only to compare states. Where a molecule has no bound empty level, its LUMO is a state of its box. The dipole is the whole cell's, and is positive where its positive end is on top.", "each": [{"state": "Sb in the top atomic layer", "formula": "Ge₁₀₇SbH₁₂Cl₁₂", "forms_relaxed_by_dft": 1, "bonded_neighbours_Å": {"Sb8": "Cl131 2.41, Ge4 2.63, Ge5 2.63, Ge20 2.80"}, "loewdin_charges_e": {"Sb8": 0.62, "mean of all atoms": 0.03}, "moments_muB": {"cell": 1.0, "Sb8": 0.23, "Ge20": 0.19, "Cl131": 0.18}, "gap_eV": {"r²SCAN+rVV10": 0.49, "HSE06-D3(BJ)": 0.79}, "band_edges_from_the_vacuum_eV": {"r²SCAN+rVV10": {"highest_filled": -6.39, "lowest_empty": -5.9}, "HSE06-D3(BJ)": {"highest_filled": -6.61, "lowest_empty": -5.82}}, "dipole_e_Å": -1.45, "positions_Å": "Ge4 2.04 4.28 23.15; Ge5 5.96 4.28 23.15; Sb8 4.00 5.93 23.77; Ge20 4.00 7.03 21.19; Cl131 4.00 5.62 26.16"}, {"state": "Sb in the second atomic layer", "formula": "Ge₁₀₇SbH₁₂Cl₁₂", "forms_relaxed_by_dft": 1, "bonded_neighbours_Å": {"Sb20": "Ge23 2.62, Ge22 2.62, Ge32 2.63, Ge8 2.89"}, "loewdin_charges_e": {"Sb20": 0.28, "mean of all atoms": 0.03}, "moments_muB": {"cell": 1.0, "Ge8": 0.31, "Cl131": 0.12}, "gap_eV": {"r²SCAN+rVV10": 0.57, "HSE06-D3(BJ)": 0.86}, "band_edges_from_the_vacuum_eV": {"r²SCAN+rVV10": {"highest_filled": -6.18, "lowest_empty": -5.61}, "HSE06-D3(BJ)": {"highest_filled": -6.37, "lowest_empty": -5.52}}, "dipole_e_Å": -1.47, "positions_Å": "Ge8 4.00 5.66 24.03; Sb20 4.00 6.88 21.40; Ge22 1.95 8.48 21.12; Ge23 6.05 8.48 21.12; Ge32 4.00 5.61 19.10"}, {"state": "Sb in the third atomic layer", "formula": "Ge₁₀₇SbH₁₂Cl₁₂", "forms_relaxed_by_dft": 1, "bonded_neighbours_Å": {"Sb32": "Ge29 2.63, Ge28 2.63, Ge44 2.66, Ge20 2.67"}, "loewdin_charges_e": {"Sb32": 0.35, "mean of all atoms": 0.03}, "moments_muB": {"cell": 0.87}, "gap_eV": {"r²SCAN+rVV10": 0.04, "HSE06-D3(BJ)": 0.1}, "dipole_e_Å": -1.3, "positions_Å": "Ge20 4.00 7.18 21.57; Ge28 1.87 4.14 19.23; Ge29 6.13 4.14 19.23; Sb32 4.00 5.68 19.36; Ge44 4.00 7.16 17.15"}, {"state": "Sb in the fourth atomic layer", "formula": "Ge₁₀₇SbH₁₂Cl₁₂", "forms_relaxed_by_dft": 1, "bonded_neighbours_Å": {"Sb44": "Ge47 2.63, Ge46 2.63, Ge56 2.64, Ge32 2.66"}, "loewdin_charges_e": {"Sb44": 0.36, "mean of all atoms": 0.03}, "moments_muB": {"cell": 0.73}, "gap_eV": {"r²SCAN+rVV10": 0.03, "HSE06-D3(BJ)": 0.09}, "dipole_e_Å": -1.38, "positions_Å": "Ge32 4.00 5.55 19.51; Sb44 4.00 7.06 17.32; Ge46 1.86 8.59 17.25; Ge47 6.14 8.59 17.25; Ge56 4.00 5.57 15.14"}, {"state": "Sb in the sixth atomic layer", "formula": "Ge₁₀₇SbH₁₂Cl₁₂", "forms_relaxed_by_dft": 1, "bonded_neighbours_Å": {"Sb68": "Ge70 2.63, Ge71 2.63, Ge80 2.63, Ge56 2.64"}, "loewdin_charges_e": {"Sb68": 0.36, "mean of all atoms": 0.03}, "gap_eV": {"r²SCAN+rVV10": 0.01, "HSE06-D3(BJ)": 0.07}, "dipole_e_Å": -1.54, "positions_Å": "Ge56 4.00 5.56 15.46; Sb68 4.00 7.07 13.29; Ge70 1.86 8.60 13.26; Ge71 6.14 8.60 13.26; Ge80 4.00 5.56 11.13"}, {"state": "Sb in the top atomic layer, without that site's Cl", "formula": "Ge₁₀₇SbH₁₂Cl₁₁", "forms_relaxed_by_dft": 1, "bonded_neighbours_Å": {"Sb8": "Ge4 2.62, Ge5 2.62, Ge20 2.65"}, "loewdin_charges_e": {"Sb8": 0.34, "mean of all atoms": 0.03}, "gap_eV": {"r²SCAN+rVV10": 1.34, "HSE06-D3(BJ)": 1.7}, "band_edges_from_the_vacuum_eV": {"r²SCAN+rVV10": {"highest_filled": -6.35, "lowest_empty": -5.02}, "HSE06-D3(BJ)": {"highest_filled": -6.58, "lowest_empty": -4.87}}, "dipole_e_Å": -1.3, "positions_Å": "Ge4 2.08 4.32 23.09; Ge5 5.92 4.32 23.09; Sb8 4.00 6.01 23.66; Ge20 4.00 7.04 21.22"}, {"state": "Cl₂ in the gas", "formula": "Cl₂", "bonded_neighbours_Å": {"Cl1": "Cl2 1.99"}, "loewdin_charges_e": {"Cl1": 0.05, "mean of all atoms": 0.05}, "homo_lumo_gap_eV": {"r²SCAN+rVV10": 3.47, "HSE06-D3(BJ)": 4.75}}]}, "run_times": ["r²SCAN+rVV10 relaxation in our DFT code, with the learned potential PET-MAD choosing the steps, 5 runs (132 atoms): 943 to 1,473 s each on 32 vCPUs (AMD EPYC, Intel Xeon).", "r²SCAN+rVV10 single point in our DFT code, with a search for lower electronic states, 5 runs (132 atoms): 354 to 577 s each on 32 vCPUs (AMD EPYC, Intel Xeon).", "r²SCAN+rVV10 relaxation in our DFT code, with the learned potential PET-MAD choosing the steps (131 atoms): 252 s on 16 vCPUs (AMD EPYC).", "r²SCAN+rVV10 single point in our DFT code, with a search for lower electronic states (131 atoms): 294 s on 16 vCPUs (AMD EPYC).", "r²SCAN+rVV10 relaxation of a molecule in our DFT code, with the learned potential PET-MAD choosing the steps (2 atoms): 25 s on 8 vCPUs (AMD EPYC).", "r²SCAN+rVV10 single point of a molecule in our DFT code, with a search for lower electronic states, 2 runs (2 atoms): 19 to 20 s each on 8 vCPUs (AMD EPYC, Intel Xeon).", "rev-vdW-DF2 single point in our DFT code, with a search for lower electronic states, 5 runs (132 atoms): 202 to 536 s each on 32 vCPUs (AMD EPYC, AMD EPYC 9755, Intel Xeon).", "RPBE single point in our DFT code, with a search for lower electronic states, 5 runs (132 atoms): 179 to 771 s each on 32 vCPUs (AMD EPYC, Intel Xeon).", "HSE06-D3(BJ) single point in our DFT code, with a search for lower electronic states, 5 runs (132 atoms): 689 to 1,028 s each on 60 vCPUs (AMD EPYC).", "r²SCAN+rVV10 single point in our DFT code, with a search for lower electronic states, 6 runs (131 to 132 atoms): 406 to 1,615 s each on 60 vCPUs (AMD EPYC, Intel Xeon).", "rev-vdW-DF2 single point in our DFT code, with a search for lower electronic states (131 atoms): 330 s on 16 vCPUs (AMD EPYC).", "RPBE single point in our DFT code, with a search for lower electronic states (131 atoms): 378 s on 16 vCPUs (AMD EPYC 9755).", "HSE06-D3(BJ) single point in our DFT code, with a search for lower electronic states (131 atoms): 1,005 s on 32 vCPUs (AMD EPYC).", "ωB97M-V single point in our DFT code, with a search for lower electronic states (131 atoms): 6,073 s on 32 vCPUs (Intel Xeon).", "rev-vdW-DF2 single point of a molecule in our DFT code, with a search for lower electronic states (2 atoms): 15 s on 8 vCPUs (Intel Xeon).", "RPBE single point of a molecule in our DFT code, with a search for lower electronic states (2 atoms): 8 s on 8 vCPUs (Intel Xeon).", "HSE06-D3(BJ) single point of a molecule in our DFT code, with a search for lower electronic states (2 atoms): 13 s on 8 vCPUs (Intel Xeon).", "ωB97M-V single point of a molecule in our DFT code, with a search for lower electronic states (2 atoms): 32 s on 8 vCPUs (Intel Xeon)."]}